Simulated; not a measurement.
{"material": "amorphous As₃₀Ge₂₄S₂₆Se₂₀", "nominal_atomic_percent": {"As": 30.0, "Ge": 24.0, "S": 26.0, "Se": 20.0}, "how_its_cells_were_made": "A learned potential (a NEP) cooled 6 melts of about 100 atoms (starting temperature 1200 K) at 0.7 K/ps, under 0.3 GPa, and another, PET-MAD, annealed them. VASP, in r²SCAN+rVV10 without spin, then relaxed each glass's atoms and volume at 0 K. The melts were cooled under a load, which was chosen to bring six trial glasses near their measured densities. So fast a quench leaves more disorder than a real glass has, and the composition may really crystallise or unmix.", "cells": 6, "density": {"method": "The volume that VASP's r²SCAN+rVV10 gave after the learned potential's quench.", "known_error": "It was about 4% under the measured density in 32 chalcogenide glasses and films.", "g_per_cm3": 3.93}, "thermal_conductivity": {"method": "Calculated by the harmonic theory of Allen and Feldman, in r²SCAN+rVV10 without spin, by our plane-wave PAW DFT code. That relaxed each cell's atoms again at its volume, to 0.003 eV/Å, and found its force constants by perturbation theory, at 300 eV and Γ. They were interpolated to 4×4×4 wavevectors, with the long-ranged forces of the Born charges. Those forces are left out in cell 1, and the levels there are smeared by 0.05 eV. A mode's diffusivity sums its couplings to the others by the heat flux, and we gave that sum's delta function a Gaussian's standard deviation of 0.51 to 0.52 meV, which is four spacings of the lower half of the modes. The modes have Bose–Einstein statistics, and the structure is frozen at every temperature. Anharmonicity, the long free paths of sound waves, any electrons' heat and a film's interfaces are left out.", "known_error": "It usually reads low, and it failed its check on changes. For about 35 chalcogenide glasses and films at room temperature, it gave a median of about 0.75 of the measured value, and 0.6 to 1.15 for eight in ten. Most bulk selenides read about 0.7, as did Ge₂Sb₂Te₅, the best-measured film, while one laboratory's films and two Te-rich glasses mostly read high. It followed the changes among bulk Ge–Ga–Se glasses, but among like tellurides it did worse than assuming none. Other temperatures are unchecked, and many such glasses soften or crystallise below 600 K.", "numerical_tests": "In tests on about ten chalcogenide cells, another k-point moved the value at 300 K by up to 4%, and the recommended 500 eV by about 1% at most. Leaving out the Born charges' forces lowered it by 2 to 6%. VASP's force constants, with our own sum, gave 7% more in one cell. Twice the atoms moved GeSe₂'s by −1 ± 3%.", "cautions": ["Some of these results are doubtful; see the notes after them."], "at_300_k_w_per_m_k": 0.162, "its_standard_error_over_the_cells": 0.005, "by_cell_at_300_k_w_per_m_k": {"1": 0.18, "2": 0.151, "3": 0.144, "4": 0.169, "5": 0.169, "6": 0.161}, "thermal_diffusivity_at_300_k_mm2_per_s": 0.115, "by_temperature_w_per_m_k": {"100 K": 0.141, "150 K": 0.153, "200 K": 0.158, "250 K": 0.161, "300 K": 0.162, "400 K": 0.164, "500 K": 0.165, "600 K": 0.165}, "notes_on_the_results": {"cautions": ["In cell 2, some interpolated modes away from Γ are imaginary, and are left out.", "Cell 1: Its response to a field was very uneven, or off by over 10% by the program's estimate, so it was run again without the field."]}}, "minimum_thermal_conductivity": {"method": "Cahill and Pohl's formula, for comparison, with the speeds of sound from Voigt's averages of VASP's r²SCAN+rVV10 elastic constants. For those a learned potential proposed how the ions follow a strain.", "known_error": "It reads high. For about 35 chalcogenides, the value at 300 K was a median 1.3 times the measured one, and 1.1 to 2.1 for eight in ten. Such cells' Young's moduli average about 14% under the measured ones, so the speeds are probably a little low.", "longitudinal_and_transverse_speeds_km_per_s": [2.66, 1.49], "at_300_k_w_per_m_k": 0.34, "at_high_temperature_w_per_m_k": 0.35}, "thermodynamics": {"method": "Our harmonic sums over the same r²SCAN+rVV10 modes of our DFT code, at constant volume.", "known_error": "They weren't checked against measurements. They leave out anharmonicity, expansion, the glass transition and the configurational entropy.", "heat_capacity_j_per_g_k": {"100 K": 0.236, "150 K": 0.296, "200 K": 0.329, "250 K": 0.348, "300 K": 0.36, "400 K": 0.372, "500 K": 0.378, "600 K": 0.381}, "vibrational_entropy_at_300_k_j_per_k_and_mole_of_atoms": 35.8, "zero_point_energy_mev_per_atom": 33.4}, "vibrations": {"method": "Our sums over the same harmonic r²SCAN+rVV10 modes and Allen–Feldman diffusivities of our DFT code, with the cells pooled. A participation ratio is 1 where all atoms share a mode's energy equally.", "known_error": "They weren't checked against measurements. In four cells of various glasses, VASP's wavenumbers agreed within about 5 cm⁻¹ (root mean square). So small a cell describes the lowest band poorly, and overstates a localised mode's participation ratio.", "columns": ["per cent of the modes", "their mean diffusivity in mm²/s", "per cent of the conductivity at 300 K", "their mean participation ratio at Γ", "per cent of the infrared intensity at Γ, by the Born charges of cells 2, 3, 4, 5 and 6"], "by_wavenumber_per_cm": {"0 to 50": [11.1, 0.349, 36.4, 0.42, 0.8], "50 to 100": [19.9, 0.19, 35.4, 0.44, 2.8], "100 to 150": [17.4, 0.109, 17.4, 0.38, 6.3], "150 to 200": [9.3, 0.041, 3.4, 0.17, 5.5], "200 to 250": [14.7, 0.02, 2.5, 0.13, 12.0], "250 to 300": [10.4, 0.021, 1.8, 0.11, 15.8], "300 to 350": [6.7, 0.024, 1.2, 0.08, 24.7], "350 to 400": [8.4, 0.029, 1.8, 0.08, 27.8], "400 to 450": [2.0, 0.01, 0.1, 0.05, 4.1]}}, "dielectric_response": {"method": "Perturbation theory in r²SCAN+rVV10 by our DFT code, on one shifted k-point, with the ions' part from the harmonic modes at Γ. One soft mode can dominate that part in a cell, so these are medians over cells 2, 3, 4, 5 and 6.", "known_error": "These weren't checked against measurements, and defect levels in a quenched cell's gap can inflate them. In 99 chalcogenide cells the electronic constant was a median 6% above that of a method in VASP, and the static one 9%. In cell 4, the program warned that the k-points may be too few for this response.", "electronic_dielectric_constant": 7.62, "static_dielectric_constant": 10.5, "mean_born_charges_e": {"As": 0.43, "Ge": 2.32, "S": -1.6, "Se": -1.28}}, "run_times": ["r²SCAN+rVV10 relaxation, perturbation theory with a field and Allen–Feldman sums in our DFT code, 6 runs (100 atoms): 645 to 960 s each on 16 vCPUs (AMD EPYC).", "r²SCAN+rVV10 relaxation, perturbation theory and Allen–Feldman sums in our DFT code (100 atoms): 736 s on 16 vCPUs (AMD EPYC)."]}